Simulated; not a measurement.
{"formula": "Sr3Cu2FeO9", "space_group": "P-3m1", "property": "relaxed structure and formation energy", "method": {"name": "r²SCAN", "program": "dft", "known_error": "On oxides and halides in our tests, it missed measured formation enthalpies by 0.07 eV per atom and volumes by 1% on average. Its competing phases and elements may have used any of our builds. Put on one zero, their energies agreed within 0.13 meV per atom in nine of ten, but about one magnetic run in fifty ended in another state."}, "notes": ["A learned potential took the relaxation's first steps, and DFT finished it. No distortion of lower symmetry was looked for, except any that an order of spins or orbitals brings, so the crystal may be unstable against one.", "The hull is built from a list of measured and predicted phases of these elements, in the same method. Most of those were relaxed by a learned potential and then loosely by DFT, which in a few left the potential's cell as it was.", "In our tests the cohesive energies of 22 transition metals missed by 0.4 eV per atom on average, and a compound carries its elements' errors in proportion.", "The states at the Fermi level are averaged over about 0.1 eV.", "A label such as Sr1 counts that element's sites, in the structure's order.", "Our list of phases has no other structure of this formula, so none was compared.", "r²SCAN binds monovalent Cu in oxides too weakly against divalent Cu and the metal, by about 0.1 eV for each Cu atom in our test against measurement. So it makes Cu₂O unstable against CuO and Cu, though the real one is stable.", "Without a U, r²SCAN can turn an insulating oxide or halide with moments into a metal.", "r²SCAN can give a metal moments that are too large, or that the real one lacks, and can choose the wrong order."], "values": {"formation_energy_eV_per_atom": -1.798, "energy_above_hull_meV_per_atom": 73, "cohesive_energy_eV_per_atom": 4.69, "band_gap_eV": 0.0, "states_at_fermi_level_per_eV_per_atom": 0.44, "unenhanced_sommerfeld_coefficient_mJ_per_K2_per_mol_of_atoms": 1.04, "density_g_per_cm3": 5.8, "volume_Å3_per_atom": 11.26, "magnetic_order": "antiferromagnetic", "kind_of_order_is_decided_in_this_method": true, "net_moment_μB_per_formula_unit": 0.0, "dimensions_of_bonding": 3, "is_polar": false, "nearest_neighbours_Å": {"Fe–O": 1.85, "Cu–O": 1.9, "Sr–O": 2.69}, "neighbours": {"Sr1": "12 O (6 at 2.70 and 6 at 2.73 Å) [SrO₁₂ cuboctahedron]", "Sr2": "12 O (3 at 2.69, 6 at 2.71 and 3 at 2.73 Å) [SrO₁₂ cuboctahedron]", "Cu": "6 O (3 at 1.90 and 3 at 2.00 Å) [CuO₆ octahedron]", "Fe": "6 O at 1.85 Å [FeO₆ octahedron]", "O1": "2 Cu at 1.90 Å (180° apart) and 4 Sr (2 at 2.69 and 2 at 2.70 Å)", "O2": "1 Fe at 1.85 Å, 1 Cu at 2.00 Å (Fe–O–Cu 179°) and 4 Sr (2 at 2.71 and 2 at 2.73 Å)"}, "shortest_distances_of_other_pairs_Å": {"Sr–Cu": 3.28, "Sr–Fe": 3.33, "Cu–Cu": 3.81, "Sr–Sr": 3.81, "Cu–Fe": 3.85}, "lowest_mixture_of_other_formulas": [{"formula": "SrCu2O4", "space_group": "I4_1/a", "share_of_atoms": 0.429, "formation_energy_eV_per_atom": -1.467, "structure_is_by_analogy": true}, {"formula": "Sr10CuFe4O20", "space_group": "I4/m", "share_of_atoms": 0.373, "formation_energy_eV_per_atom": -2.449, "structure_is_by_analogy": true}, {"formula": "Sr4Fe3O10", "space_group": "I4/mmm", "share_of_atoms": 0.136, "formation_energy_eV_per_atom": -2.388, "structure_is_from": "Alexandria"}, {"formula": "O2", "space_group": "C2/m", "share_of_atoms": 0.061, "formation_energy_eV_per_atom": -0.028, "structure_is_from": "the Materials Project"}], "energy_above_that_mixture_meV_per_atom": 73}, "structure": {"cell": {"a": 5.409, "c": 6.664}, "sites": [["Sr", "1a", 0, 0, 0], ["Sr", "2d", "1/3", "2/3", 0.3285], ["Cu", "2d", "1/3", "2/3", 0.8369], ["Fe", "1b", 0, 0, 0.5], ["O", "3e", 0.5, 0, 0], ["O", "6i", 0.1617, 0.8383, 0.6592]], "relaxed_in": "r²SCAN", "before_relaxation": {"source": "a calculated one from the Alexandria database", "space_group": "P-3m1", "cell": {"a": 5.514, "c": 6.74}, "sites": [["Sr", "1a", 0, 0, 0], ["Sr", "2d", "1/3", "2/3", 0.3301], ["Cu", "2d", "1/3", "2/3", 0.834], ["Fe", "1b", 0, 0, 0.5], ["O", "3e", 0.5, 0, 0], ["O", "6i", 0.167, 0.833, 0.6655]]}}, "notes_on_the_results": {"notes": ["Through its 12 O, Sr1 shares faces with 6 Sr, 6 Cu and 2 Fe, and corners with 12 Sr. Through its 12 O, Sr2 shares faces with 6 Sr, 5 Cu and 3 Fe, and corners with 12 Sr. Through its 6 O, Cu shares faces with 8 Sr, and corners with 3 Cu (Cu–O–Cu 180°) and 3 Fe. Through its 6 O, Fe shares faces with 8 Sr, and corners with 6 Cu.", "The formation energy is relative to fcc Sr (ferromagnetic in r²SCAN, unlike the real metal; the moments lower that metal by about 8 meV per Sr atom), fcc Cu, ferromagnetic bcc Fe and O₂ molecules."]}, "run_times": {"relaxation_and_ground_state": ["The learned potential PET-OMat, first guess at the structure, which DFT may not use (15 atoms): 10 s on 4 vCPUs (AMD EPYC).", "r²SCAN single point, 8 runs (15 atoms): from 9 s (144 k-points, light settings) to 25 s (144 k-points, spin-polarised, light settings) on 4 vCPUs, summing to 2.1 min.", "r²SCAN single point, 19 runs (spin-polarised): from 7 s to 19 s (both of those: 30 atoms, 72 k-points, light settings) on 16 vCPUs, summing to 3.9 min.", "r²SCAN relaxation, 3 runs (spin-polarised): from 17 s (15 atoms, 288 k-points, 6 steps) to 34 s (30 atoms, 144 k-points, 9 steps) on 16 vCPUs, summing to 76 s.", "r²SCAN single point with band energies (30 atoms, 243 k-points, bands at 69 k-points, spin-polarised): 38 s on 16 vCPUs (AMD EPYC).", "Together these used 1.7 vCPU-hours."]}}